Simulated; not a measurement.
{"formula": "FeTiO4", "space_group": "I-4m2", "property": "Bader charges", "method": {"name": "r²SCAN+U (U = 2.5 eV on Fe and 1.4 eV on Ti), with Bader's analysis of the density", "program": "our DFT code", "known_error": "In our tests on over 100 crystals, our DFT code's and VASP's mean charges of an element differed by 0.01 e in the median, and by about 0.3 e at most, in perchlorates, where our DFT code's match a calculation with all the electrons."}, "notes": ["Sites are numbered by element in the order of the structure's list, and are given only where an element's atoms differ by 0.05 e or more.", "A range is over the atoms of one site, which the magnetic order or its distortion makes unlike.", "A Bader charge is not an oxidation state: in a salt it's usually smaller, and in an alloy it also counts how the atoms share the space.", "Our own script averages the atoms' charges, and gives any maximum of the density on a bond between two like atoms of a non-metal or metalloid to those atoms.", "Electrons between the atoms, as in an electride, count as an atom's unless the density has a maximum there.", "The remaining notes are on the crystal's structure and ground state.", "r²SCAN+U can choose the wrong magnetic order, or give one to a crystal that really has none."], "caution": "The crystal's structure or ground state is in some doubt; see the notes after the results.", "structure": {"cell": {"a": 3.788, "c": 9.371}, "sites": [["Fe", "2a", 0, 0, 0], ["Ti", "2c", 0, 0.5, 0.25], ["O", "4e", 0, 0, 0.2049], ["O", "4f", 0, 0.5, 0.0392]], "relaxed_in": "r²SCAN+U (U = 2.5 eV on Fe and 1.4 eV on Ti)", "starting_structure": "a calculated one from the Alexandria database"}, "values": {"mean_charges_e": {"Fe": 2.01, "Ti": 2.41, "O": -1.11}, "charges_of_unlike_sites_e": {"O1": {"from": -1.15, "to": -1.1}, "O2": -1.08}, "mean_basin_volumes_Å3": {"Fe": 6.9, "Ti": 6.9, "O": 13.4}}, "ground_state": {"method": "r²SCAN+U", "program": "our DFT code", "energy_above_hull_meV_per_atom": 131, "magnetic_order": "ferromagnetic", "kind_of_order_is_decided_in_this_method": false}, "notes_on_the_results": {"notes": ["The remaining notes are on the crystal's structure and ground state.", "The magnetic order is undecided, since the lowest states are too close to rank with confidence.", "A distortion to a lower symmetry shifts atoms by up to 0.06 Å, which is averaged out in the structure that is given.", "The crystal comes out as a metal with its U, which suits insulators: a U favours moments, and an order of charges or orbitals that would open a gap can be missed."]}, "run_times": {"this_property": ["Our DFT code, r²SCAN+U single point with Bader charges (24 atoms, 400 k-points, spin-polarised): 2.8 min on 16 vCPUs (AMD EPYC)."]}}